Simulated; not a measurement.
{"subject": "A step of wet etching: the Si–O bond of SiF₃–OSiF₃, attacked in water by OH⁻, with 3 further water molecules", "context": "The cluster is a free molecule that stands for one site of SiO₂, with no lattice to hold it. The etchant is met in TMAH, KOH and ammonia baths. Clusters and etchants are crossed systematically, so this needn't be a workable etch, and one step's rate isn't a film's etch rate.", "cluster_smiles": "F[Si](F)(F)[O:2][Si:1](F)(F)F", "etchant_smiles": "[OH-:3]", "numbered_atoms": "1 is the centre, 2 leaves it, and 3 or an atom like it attacks. Protons on N, O, S and halogens are free to move, so the names are of the starting forms.", "total_charge": -1, "method": {"search": "A learned potential (OrbMol-v2), with a correction for the solvent that we fitted to DFT, searched at random for the complexes, intermediates and saddles, with protons passing directly or by way of the other molecules. It kept only paths on which the named etchant breaks the named bond, though a water may bind the centre too, and which leave the cluster's other bonds whole. So an attack by another of the molecules, on another bond or on a capping group may be faster. Most of that search ran on a quicker network that we taught to copy the potential, which then refined the lowest. All structures are closed shells, so no path by way of radicals, or of the solid's own electrons and holes, was searched.", "structures_and_vibrations": "B3LYP-D4 in PySCF, in a C-PCM continuum of water with SMD's radii (but at least 2 Å for metals), then converged the lowest candidates, followed each saddle downhill to both its ends by relaxations in short steps, and gave the vibrations, by differences of its forces. Its basis is def2-SVP on H to F, and def2-TZVP on heavier atoms without the main groups' f functions, with diffuse functions on N, chalcogens and halogens. Every structure, vibration and energy here is from DFT or beyond. ", "energies": "Final energies are single points by PySCF, in the def2-TZVPD basis with density fitting, in SMD's continuum of water at 25 °C, with SMD18's radii for Br and I and at least 2 Å for each metal. Elements past Kr have def2's scalar-relativistic core potentials, and there is no other relativity, no spin–orbit coupling and no counterpoise correction. The second continuum is C-PCM, with 1.2 times the van der Waals radii (1.32 Å for H, and at least 2.4 Å for metals) and no surface tensions. The values in a vacuum are on the same structures. There most ions with two or more negative charges don't bind their last electrons, which only the basis holds in. CCSD(T) is a composite estimate of its basis limit in a vacuum, with ωB97M-V's solvation energy added: Hartree–Fock in quadruple zeta, MP2's correlation extrapolated from triple and quadruple zeta (both by PySCF), and Psi4's DLPNO-CCSD(T) less its local MP2 in triple zeta, with its normal cut-offs, but for a tight one on pairs and looser ones on triples. The bases are jun-cc-pV(n+d)Z for H, B to F and Al to Cl, cc-pwCVnZ for the d block, and aug-cc-pwCVnZ less its highest diffuse shell for the heavier p block, with core potentials from Cu on. The d block's outer cores and the heavier p block's d shells are correlated, and other cores are frozen. On 14 small reactions of ours, the local approximation was 0.014 eV (0.6% of their mean size) from canonical CCSD(T) on average, and at most 0.04 eV (3%), and bound every complex a little too weakly.", "charges_and_bond_orders": "Charges, Wiberg's bond orders (both in intrinsic atomic orbitals) and frontier levels are ωB97M-V's in SMD. Atoms are numbered by their lines in that point's own structure, and angles are in degrees.", "free_energies": "A free energy adds to each method's energy the zero-point and thermal terms of a rigid rotor and harmonic oscillator, with Grimme's free-rotor entropy for soft modes, at 1 mol/L. Each state is the lowest arrangement that was found for it, with no symmetry number or entropy of conformers, so values are for one bond. Changes of conformer and of hydrogen bonds, the moves of protons away from an intermediate's centre or within the reactants' and products' complexes, and a metal's uptake of water are all taken to be fast.", "barriers_and_rates": "The barrier is the largest rise in free energy along the path, from the separate reactants, their complex, or any intermediate that is reached before that rise's top. B3LYP-D4, with estimated thermal terms, judges which minima off the path are so reached. But where such a minimum seemed deep enough to raise the barrier, and its way in lay within about 30 kJ/mol of that top, ωB97M-V at 25 °C settles it for all methods. Every method's barrier is along the path that is lowest by ωB97M-V, which needn't be its own lowest. Rates are Eyring's, with no tunnelling or recrossing. The continuum is that of pure water at 25 °C at every temperature, which is a rough stand-in for a hot or concentrated bath, and its own entropy is counted in the energy. Bringing molecules together costs a gas's entropy here, so a barrier from the separate reactants probably grows too fast with temperature, by roughly 15 kJ/mol in 100 K, and these rates give no reliable activation energy."}, "known_errors": "These calculations missed their check against measurements, in every method. On 31 measured rates of molecules in water, ωB97M-V's barriers are 13 kJ/mol (17%) off on average, which is over a hundredfold in rate. It orders 49 of 53 clearly different pairs of molecules' rates rightly, but its differences are about as far off as the measured ones are large. Against 19 etch rates of Si, Ge and their compounds, each taken as one site's barrier, it's 27 kJ/mol (30%) off, and orders only 16 of 21 clear pairs rightly, so it doesn't predict selectivities. Its 22 activation energies are 30 kJ/mol (51%) too low on average. No molecule tested an oxidation, fluoride's attack on Si, or any bond of Si or Ge but Si–O, and nothing tested HfO₂, ZrO₂, a low-k film or any III–V compound but AlN. For Si–O bonds, ωB97M-V's barriers are 13 kJ/mol (19%) too high on average for four methylsiloxanes with H₃O⁺ and OH⁻, but 30 (30%) too low against six etch rates of silica. Water's own path also runs in such a bath, so a barrier above water's doesn't mean that this etchant slows the step. In our own tests, three new searches in place of the one, with an earlier and less thorough way of following them up, moved 102 barriers by 4 kJ/mol (6%) on average, 13 of them by over 10, and by at most 26. Converging and vibrating the structures again in a triple-zeta basis on every atom moved 21 smaller cases' barriers by 1.2 kJ/mol (1.4%) on average, and by at most 4. The forces leave out the grid's response. Adding it, on a finer grid, moved 34 structures' free energies by 0.3 kJ/mol on average (0.4% of a typical barrier), and by at most 3.", "separate_reactants": {"about": "The zero of every level is the cluster alone at 1 mol/L, and the etchant together with its waters at 1 mol/L, each in the continuum.", "cluster": {"centre": "Si6", "centre's_charge": 2.19, "centre's_neighbours": [{"atoms": "Si6–O5", "group": "O(Si), which leaves", "length_ang": 1.591, "bond_order": 0.72, "charge": -1.03, "hydrogen_bonds_accepted": 0}, {"atoms": "Si6–F7", "group": "F", "length_ang": 1.576, "bond_order": 0.68, "charge": -0.56, "hydrogen_bonds_accepted": 0, "angle_from_the_leaving_atom": 111}, {"atoms": "Si6–F8", "group": "F", "length_ang": 1.577, "bond_order": 0.68, "charge": -0.56, "hydrogen_bonds_accepted": 0, "angle_from_the_leaving_atom": 111}, {"atoms": "Si6–F9", "group": "F", "length_ang": 1.577, "bond_order": 0.68, "charge": -0.56, "hydrogen_bonds_accepted": 0, "angle_from_the_leaving_atom": 111}], "highest_filled_eV": -14.073, "lowest_empty_eV": 0.413}, "etchant_with_its_waters": {"molecules": "OH⁻ + 3 H₂O", "highest_filled_eV": -9.85}}, "mechanism": "associative: the centre takes a new group, and the bond breaks afterwards", "lowest_path_found": [{"point": "held point 1", "what": "No lower saddle was found for this part, in which Si6–O10 forms. In its place this is the structure relaxed with Si6–O10 held apart, from which DFT falls to the bonded side when it's let go.", "force_left_on_that_bond_eV_per_ang": 0.11, "free_energy_at_25_C_kJ_per_mol": {"ωB97M-V": 32.3, "PBE0-D3(BJ)": 38.1, "r²SCAN-D4": 28.4, "LC-ωPBE-D3(BJ)": 38.2, "ωB97M-V in C-PCM": 39.8}, "energy_without_thermal_terms_by_ωB97M-V_kJ_per_mol": -26.9, "centre": "Si6", "centre's_charge": 2.17, "centre's_neighbours": [{"atoms": "Si6–O5", "group": "O(Si), which leaves", "length_ang": 1.59, "bond_order": 0.73, "charge": -1.02, "hydrogen_bonds_accepted": 0}, {"atoms": "Si6–F7", "group": "F", "length_ang": 1.578, "bond_order": 0.67, "charge": -0.56, "hydrogen_bonds_accepted": 0, "angle_from_the_leaving_atom": 113}, {"atoms": "Si6–F8", "group": "F", "length_ang": 1.582, "bond_order": 0.67, "charge": -0.56, "hydrogen_bonds_accepted": 0, "angle_from_the_leaving_atom": 109}, {"atoms": "Si6–F9", "group": "F", "length_ang": 1.576, "bond_order": 0.68, "charge": -0.56, "hydrogen_bonds_accepted": 0, "angle_from_the_leaving_atom": 113}, {"atoms": "Si6–O10", "group": "OH", "length_ang": 3.366, "bond_order": 0.03, "charge": -0.94, "hydrogen_bonds_accepted": 3, "angle_from_the_leaving_atom": 66}]}, {"point": "intermediate 1", "what": "an adduct", "molecules": "Si₂HO₂F₆⁻ + 3 H₂O", "free_energy_at_25_C_kJ_per_mol": {"ωB97M-V": -101.9, "PBE0-D3(BJ)": -92.1, "r²SCAN-D4": -96.8, "LC-ωPBE-D3(BJ)": -96.5, "ωB97M-V in C-PCM": -105.1}, "energy_without_thermal_terms_by_ωB97M-V_kJ_per_mol": -182.6, "centre": "Si6", "centre's_charge": 2.01, "centre's_neighbours": [{"atoms": "Si6–O5", "group": "O(Si), which leaves", "length_ang": 1.698, "bond_order": 0.59, "charge": -1.03, "hydrogen_bonds_accepted": 0}, {"atoms": "Si6–F7", "group": "F", "length_ang": 1.72, "bond_order": 0.49, "charge": -0.64, "hydrogen_bonds_accepted": 0, "angle_from_the_leaving_atom": 89}, {"atoms": "Si6–F8", "group": "F", "length_ang": 1.683, "bond_order": 0.52, "charge": -0.65, "hydrogen_bonds_accepted": 0, "angle_from_the_leaving_atom": 90}, {"atoms": "Si6–F9", "group": "F", "length_ang": 1.639, "bond_order": 0.6, "charge": -0.6, "hydrogen_bonds_accepted": 0, "angle_from_the_leaving_atom": 118}, {"atoms": "Si6–O11", "group": "OH", "length_ang": 1.654, "bond_order": 0.72, "charge": -0.91, "hydrogen_bonds_accepted": 1, "angle_from_the_leaving_atom": 120}]}, {"point": "saddle 1", "what": "Between the two ends of its descents, Si6–O5 breaks.", "unstable_mode_per_cm": "62i", "that_mode_mostly_changes": ["O5–Si6"], "free_energy_at_25_C_kJ_per_mol": {"ωB97M-V": -53.3, "PBE0-D3(BJ)": -48.4, "r²SCAN-D4": -54.9, "LC-ωPBE-D3(BJ)": -45.7, "ωB97M-V in C-PCM": -59.3}, "energy_without_thermal_terms_by_ωB97M-V_kJ_per_mol": -131.9, "centre": "Si6", "centre's_charge": 2.09, "centre's_neighbours": [{"atoms": "Si6–O5", "group": "O(Si), which leaves", "length_ang": 2.678, "bond_order": 0.1, "charge": -1.06, "hydrogen_bonds_accepted": 2}, {"atoms": "Si6–F7", "group": "F", "length_ang": 1.592, "bond_order": 0.64, "charge": -0.57, "hydrogen_bonds_accepted": 0, "angle_from_the_leaving_atom": 75}, {"atoms": "Si6–F8", "group": "F", "length_ang": 1.609, "bond_order": 0.62, "charge": -0.59, "hydrogen_bonds_accepted": 0, "angle_from_the_leaving_atom": 174}, {"atoms": "Si6–F9", "group": "F", "length_ang": 1.596, "bond_order": 0.63, "charge": -0.57, "hydrogen_bonds_accepted": 0, "angle_from_the_leaving_atom": 76}, {"atoms": "Si6–O10", "group": "OH", "length_ang": 1.587, "bond_order": 0.87, "charge": -0.93, "hydrogen_bonds_accepted": 0, "angle_from_the_leaving_atom": 82}]}, {"point": "the products' complex", "molecules": "SiH₂O₂F₃⁻ + SiHOF₃ + 2 H₂O", "free_energy_at_25_C_kJ_per_mol": {"ωB97M-V": -99.3, "PBE0-D3(BJ)": -89.7, "r²SCAN-D4": -96.7, "LC-ωPBE-D3(BJ)": -94.2, "ωB97M-V in C-PCM": -101.8}, "energy_without_thermal_terms_by_ωB97M-V_kJ_per_mol": -176.1, "centre": "Si6", "centre's_charge": 2.0, "centre's_neighbours": [{"atoms": "Si6–O5", "group": "OH(Si), which leaves", "length_ang": 3.647, "bond_order": 0, "charge": -0.94, "hydrogen_bonds_accepted": 0}, {"atoms": "Si6–F7", "group": "F", "length_ang": 1.642, "bond_order": 0.59, "charge": -0.61, "hydrogen_bonds_accepted": 0}, {"atoms": "Si6–F8", "group": "F", "length_ang": 1.716, "bond_order": 0.48, "charge": -0.62, "hydrogen_bonds_accepted": 1}, {"atoms": "Si6–F9", "group": "F", "length_ang": 1.714, "bond_order": 0.49, "charge": -0.63, "hydrogen_bonds_accepted": 0}, {"atoms": "Si6–O11", "group": "OH", "length_ang": 1.667, "bond_order": 0.69, "charge": -0.88, "hydrogen_bonds_accepted": 1}, {"atoms": "Si6–O13", "group": "OH", "length_ang": 1.665, "bond_order": 0.72, "charge": -0.93, "hydrogen_bonds_accepted": 0}], "imaginary_modes_counted_as_real_per_cm": ["16i"]}], "barrier": {"at_25_C_kJ_per_mol": {"ωB97M-V": 48.6, "PBE0-D3(BJ)": 43.7, "r²SCAN-D4": 41.9, "LC-ωPBE-D3(BJ)": 50.8, "ωB97M-V in C-PCM": 45.9}, "range_over_the_methods_kJ_per_mol": 8.9, "that_range_as_percent_of_ωB97M-V's_barrier": 18, "by_ωB97M-V_it_runs": "from intermediate 1 to saddle 1", "its_parts_by_ωB97M-V_kJ_per_mol": {"energy_in_a_vacuum": 20.8, "the_continuum": 29.9, "zero_point_energy": -3.2, "thermal_enthalpy": -2.0, "minus_T_times_entropy": 3.1}, "the_same_rise_by_the_structures'_B3LYP-D4_kJ_per_mol": 39.3}, "rates": [{"celsius": 25, "barrier_by_ωB97M-V_kJ_per_mol": 48.6, "log10_of_the_rate_per_second_with_1_mol_per_L_of_etchant": {"ωB97M-V": 4.3, "PBE0-D3(BJ)": 5.1, "r²SCAN-D4": 5.5, "LC-ωPBE-D3(BJ)": 3.9, "ωB97M-V in C-PCM": 4.8}}, {"celsius": 80, "barrier_by_ωB97M-V_kJ_per_mol": 49.3, "log10_of_the_rate_per_second_with_1_mol_per_L_of_etchant": {"ωB97M-V": 5.6, "PBE0-D3(BJ)": 5.7, "r²SCAN-D4": 6.6, "LC-ωPBE-D3(BJ)": 5.2, "ωB97M-V in C-PCM": 5.5}}], "no_reactants'_complex": "By ωB97M-V at 25 °C, the lowest that was found lies above both the separate reactants and a saddle or held point that leads on from it, so it's left out, and the path starts from the separate reactants.", "other_minima": [{"point": "intermediate 2", "what": "an adduct", "molecules": "Si₂H₃O₃F₆⁻ + 2 H₂O", "free_energy_at_25_C_kJ_per_mol": {"ωB97M-V": -91.1, "PBE0-D3(BJ)": -76.1, "r²SCAN-D4": -85.2, "LC-ωPBE-D3(BJ)": -87.3, "ωB97M-V in C-PCM": -93.9}, "energy_without_thermal_terms_by_ωB97M-V_kJ_per_mol": -180.0, "centre": "Si6", "centre's_charge": 1.95, "centre's_neighbours": [{"atoms": "Si6–O5", "group": "O(Si), which leaves", "length_ang": 1.764, "bond_order": 0.51, "charge": -1.03, "hydrogen_bonds_accepted": 0}, {"atoms": "Si6–F7", "group": "F", "length_ang": 1.695, "bond_order": 0.52, "charge": -0.65, "hydrogen_bonds_accepted": 0, "angle_from_the_leaving_atom": 174}, {"atoms": "Si6–F8", "group": "F", "length_ang": 1.711, "bond_order": 0.5, "charge": -0.64, "hydrogen_bonds_accepted": 0, "angle_from_the_leaving_atom": 89}, {"atoms": "Si6–F9", "group": "F", "length_ang": 1.683, "bond_order": 0.53, "charge": -0.64, "hydrogen_bonds_accepted": 0, "angle_from_the_leaving_atom": 93}, {"atoms": "Si6–O12", "group": "OH₂", "length_ang": 1.969, "bond_order": 0.35, "charge": -0.7, "hydrogen_bonds_accepted": 0, "angle_from_the_leaving_atom": 89}, {"atoms": "Si6–O13", "group": "OH", "length_ang": 1.726, "bond_order": 0.59, "charge": -0.9, "hydrogen_bonds_accepted": 1, "angle_from_the_leaving_atom": 88}]}], "net_reaction": {"about": "That bond's reaction with the neutral reagent, between separate molecules in the continuum with no explicit water, each at 1 mol/L but for water, which is pure. Against eight measured equilibria, ωB97M-V's net reactions are 28 kJ/mol (109%) too favourable for the four in which HF replaces a borate's OH, and 6 (47%) off on average for the rest.", "smiles": "F[Si](F)(F)O[Si](F)(F)F + O >> O[Si](F)(F)F + O[Si](F)(F)F", "free_energy_at_25_C_kJ_per_mol": {"ωB97M-V": -15.2, "PBE0-D3(BJ)": -14.6, "r²SCAN-D4": -14.8, "LC-ωPBE-D3(BJ)": -13.9, "CCSD(T)": -11.4, "ωB97M-V in C-PCM": -14.5}, "energy_without_thermal_terms_by_ωB97M-V_kJ_per_mol": 2.0}, "other_saddles_or_held_points": {"about": "These are the structures' own B3LYP-D4 energies, with no thermal terms, above the separate reactants. None is on the paths above.", "list": [{"between": ["intermediate 2", "intermediate 1"], "is_a_saddle": true, "energy_kJ_per_mol": -161.8, "changing_bonds_ang": ["Si–O 2.97"]}, {"between": ["the products' complex", "intermediate 2"], "is_a_saddle": true, "energy_kJ_per_mol": -126.4, "changing_bonds_ang": ["O–Si 2.12", "O–H 1.22", "O–H 1.57", "O–H 1.02", "O–H 1.20"]}]}, "starts_in_the_search": 7789, "series": ["SiF₃ bound to another Si through O, in which what changes is the group that leaves", "SiF₃–OSiF₃ with each etchant"], "structures_ang": {"the separate cluster": ["F -2.474 0.191 0.785", "Si -1.164 -0.685 0.840", "F -0.711 -0.803 2.345", "F -1.514 -2.130 0.315", "O -0.014 -0.032 -0.045", "Si 1.161 0.679 -0.849", "F 1.416 -0.051 -2.223", "F 2.501 0.647 -0.019", "F 0.798 2.184 -1.148"], "held point 1": ["F 1.613 1.307 1.025", "Si 2.017 0.348 -0.156", "F 3.495 0.736 -0.566", "F 2.072 -1.135 0.371", "O 1.085 0.514 -1.436", "Si -0.114 0.612 -2.476", "F -1.193 1.683 -2.055", "F 0.463 1.076 -3.874", "F -0.831 -0.771 -2.716", "O -1.047 -0.388 0.600", "O -1.417 2.191 1.029", "O -0.474 -2.812 -0.279", "O -0.094 -0.851 2.990", "H -1.997 -0.572 0.626", "H -1.356 2.630 0.169", "H -1.227 1.216 0.831", "H -0.643 -1.872 0.055", "H -0.064 -3.268 0.469", "H 0.188 0.011 3.327", "H -0.475 -0.656 2.066"], "intermediate 1": ["F -1.843 -0.499 -3.259", "Si -1.575 0.450 -2.013", "F -0.073 0.949 -2.183", "F -2.499 1.723 -2.232", "O -1.864 -0.340 -0.674", "Si -1.674 0.023 0.974", "F -1.163 1.604 0.529", "F -2.265 -1.502 1.369", "F -2.937 0.705 1.765", "O 2.455 -0.124 -0.874", "O -0.238 -0.309 1.725", "O 1.943 1.295 1.433", "O 1.126 -2.249 0.284", "H 1.826 0.219 -1.528", "H 0.468 0.383 1.662", "H 0.632 -1.674 0.913", "H 1.781 2.228 1.227", "H 2.196 0.881 0.570", "H 1.679 -2.819 0.839", "H 2.027 -0.945 -0.527"], "saddle 1": ["F -0.872 0.583 3.310", "Si 0.114 1.188 2.193", "F -0.297 2.741 2.147", "F 1.541 1.197 2.931", "O 0.072 0.448 0.827", "Si 1.245 1.618 -1.276", "F -0.282 2.059 -1.374", "F 1.894 2.465 -2.480", "F 1.926 2.307 -0.007", "O 1.630 0.117 -1.614", "O -2.191 -0.422 -0.328", "O 1.111 -1.838 0.001", "O -1.237 -2.875 -1.063", "H 1.445 -0.684 -1.018", "H -1.380 -0.063 0.126", "H -2.864 -0.482 0.366", "H 0.347 -2.319 -0.396", "H 0.687 -1.116 0.535", "H -1.220 -2.916 -2.031", "H -1.670 -2.009 -0.849"], "the products' complex": ["F 2.269 -3.049 -0.325", "Si 3.107 -1.719 -0.575", "F 3.897 -1.401 0.769", "F 4.250 -2.147 -1.603", "O 2.309 -0.514 -1.218", "Si -0.426 -0.452 1.193", "F -0.262 0.437 2.564", "F -2.007 0.189 1.002", "F 1.156 -1.067 1.423", "O -2.896 2.664 0.303", "O 0.091 0.231 -0.236", "O -1.438 1.761 -1.851", "O -1.091 -1.975 1.294", "H -3.861 2.657 0.217", "H 1.420 -0.182 -0.831", "H -2.667 1.794 0.692", "H -0.882 2.455 -2.237", "H -0.522 0.768 -0.806", "H -0.434 -2.675 1.420", "H -2.013 2.224 -1.195"], "intermediate 2": ["F 1.368 -2.149 1.335", "Si 1.527 -0.584 1.604", "F 3.006 -0.237 1.111", "F 1.587 -0.438 3.192", "O 0.478 0.327 0.887", "Si -1.281 0.467 0.909", "F -2.974 0.467 0.835", "F -1.345 -0.782 2.077", "F -1.259 1.656 2.100", "O 0.884 1.515 -2.157", "O 0.588 -1.173 -2.122", "O -1.366 -1.016 -0.383", "O -1.156 1.544 -0.433", "H 1.668 1.849 -1.696", "H 1.377 -1.632 -1.796", "H 0.841 -0.214 -2.185", "H -1.474 -1.880 0.046", "H -0.594 -1.107 -1.031", "H -2.015 1.796 -0.798", "H 0.141 1.590 -1.495"]}, "run_times": ["search by a learned potential (OrbMol-v2) plus a model of solvation, 2 runs (11 to 20 atoms): 298 to 835 s each on 16 vCPUs (AMD EPYC, Intel Xeon).", "convergence of saddles, with the descents to their ends, by B3LYP-D4 in C-PCM water, in PySCF, 6 runs (20 atoms): 577 to 1,043 s each on 8 vCPUs (AMD EPYC, Intel Xeon).", "relaxation of the lowest candidates by B3LYP-D4 in C-PCM water, in PySCF, 4 runs (20 atoms): 323 to 531 s each on 8 vCPUs (AMD EPYC).", "vibrations by B3LYP-D4 in C-PCM water, in PySCF, 6 runs (20 atoms): 337 to 868 s each on 16 vCPUs (AMD EPYC, Intel Xeon).", "def2-TZVPD single points in PySCF, in four functionals in SMD water, and in ωB97M-V also in C-PCM and a vacuum, 11 runs (3 to 20 atoms): 18 to 1,589 s each on 4 vCPUs (AMD EPYC, Intel Xeon).", "search by a learned potential (OrbMol-v2) plus a model of solvation, 3 runs (3 to 9 atoms): 10 to 93 s each on 4 vCPUs (AMD EPYC).", "relaxation of the lowest candidates by B3LYP-D4 in C-PCM water, in PySCF, 4 runs (3 to 11 atoms): 16 to 391 s each on 4 vCPUs (AMD EPYC).", "vibrations by B3LYP-D4 in C-PCM water, in PySCF, 4 runs (3 to 11 atoms): 7 to 152 s each on 4 vCPUs (AMD EPYC)."]}